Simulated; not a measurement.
{"series": "exchange with a surface group, as the face changes (reaction: AsH₂C(CH₃)₃(g) + Cl* → AsHC(CH₃)₃* + HCl(g); crystal: GaAs; cover of the other sites: none; other atom's group: H; at a surface Ga atom)", "what_changes": "the face", "about": "These values are gathered from the members' own records, and the series may have further members that aren't given here. A pair of members is compared in the methods that have both. The methods disagree on it if two put it in opposite orders, each by more than any stated margin, and it's otherwise too close to tell if one is within that margin. Signs are counted likewise. A percentage is null where the mean size is within the margin. Agreement between methods doesn't show that they're right.", "quantities": [{"quantity": "the largest rise on the whole way from the reactants to the products, any desorption included, in eV", "methods_and_checks": ["Plane-wave PAW DFT on slabs in the DFT code, with no zero-point terms. A learned potential proposed the structures, r²SCAN+rVV10 converged them, and any other method is a single point on those. This sort of step hasn't been checked against measurements. Where 17 of our saddles' energies from the gas were set against experiments, mostly for small molecules on silicon and metals, r²SCAN+rVV10 was off by 0.38 eV on average (70% of their mean size), and too low in 16. On the same structures the error was 0.30 eV (55%) in rev-vdW-DF2, 0.28 eV (51%) in RPBE. RPBE has no dispersion term, so can put a state that dispersion binds, as it does a large adsorbed molecule, far too high. The methods' agreement is therefore also counted without it."], "members": [{"member": "(001)-c(4×4)α", "note": "Its own record lists a doubt. It counts from the gas bound at another site.", "r²SCAN+rVV10": 1.72, "HSE06-D3(BJ)": 1.78, "rev-vdW-DF2": 1.51, "RPBE": 1.64}, {"member": "(110)", "note": "No saddle was found. Its own record lists a doubt. It counts from the gas bound at another site.", "r²SCAN+rVV10": 2.03, "HSE06-D3(BJ)": 2.11, "rev-vdW-DF2": 1.72, "RPBE": 1.28, "ωB97M-V": 2.1}, {"member": "(111)A-2×2", "note": "No saddle was found.", "r²SCAN+rVV10": 1.63, "HSE06-D3(BJ)": 1.67, "rev-vdW-DF2": 1.39, "RPBE": 1.03, "ωB97M-V": 1.63}], "agreement": {"margin": 0.03, "all methods but RPBE": {"on_each_member's_sign": {"agree": 3, "disagree": 0}, "on_each_pair's_order": {"agree": 3, "disagree": 0}}, "all methods": {"on_each_member's_sign": {"agree": 3, "disagree": 0}, "on_each_pair's_order": {"agree": 2, "disagree": 1}}, "HSE06-D3(BJ) against r²SCAN+rVV10": {"on_each_member's_sign": {"agree": 3, "disagree": 0}, "on_each_pair's_order": {"agree": 3, "disagree": 0}, "mean_difference": 0.06, "mean_absolute_difference_as_percent_of_the_mean_size": 3.3, "mean_absolute_difference_in_changes_between_members_as_percent_of_their_mean_size": 10.0}, "rev-vdW-DF2 against r²SCAN+rVV10": {"on_each_member's_sign": {"agree": 3, "disagree": 0}, "on_each_pair's_order": {"agree": 3, "disagree": 0}, "mean_difference": -0.253, "mean_absolute_difference_as_percent_of_the_mean_size": 14.1, "mean_absolute_difference_in_changes_between_members_as_percent_of_their_mean_size": 25.0}, "ωB97M-V against r²SCAN+rVV10": {"on_each_member's_sign": {"agree": 2, "disagree": 0}, "on_each_pair's_order": {"agree": 1, "disagree": 0}, "mean_difference": 0.035, "mean_absolute_difference_as_percent_of_the_mean_size": 1.9, "mean_absolute_difference_in_changes_between_members_as_percent_of_their_mean_size": 17.5}, "RPBE against r²SCAN+rVV10": {"on_each_member's_sign": {"agree": 3, "disagree": 0}, "on_each_pair's_order": {"agree": 2, "disagree": 1}, "mean_difference": -0.477, "mean_absolute_difference_as_percent_of_the_mean_size": 26.6, "mean_absolute_difference_in_changes_between_members_as_percent_of_their_mean_size": 167.5}}}, {"quantity": "the adsorption energy, in eV", "methods_and_checks": ["Plane-wave PAW DFT on slabs in the DFT code, with no zero-point terms. A learned potential proposed the structures, r²SCAN+rVV10 converged them, and any other method is a single point on those. This sort of step hasn't been checked against measurements. Where 17 of our saddles' energies from the gas were set against experiments, mostly for small molecules on silicon and metals, r²SCAN+rVV10 was off by 0.38 eV on average (70% of their mean size), and too low in 16. On the same structures the error was 0.30 eV (55%) in rev-vdW-DF2, 0.28 eV (51%) in RPBE. RPBE has no dispersion term, so can put a state that dispersion binds, as it does a large adsorbed molecule, far too high. The methods' agreement is therefore also counted without it."], "members": [{"member": "(001)-c(4×4)α", "note": "Its own record lists a doubt.", "r²SCAN+rVV10": -1.11, "HSE06-D3(BJ)": -1.32, "rev-vdW-DF2": -0.91, "RPBE": -0.11}, {"member": "(110)", "note": "Its own record lists a doubt.", "r²SCAN+rVV10": -1.24, "HSE06-D3(BJ)": -1.51, "rev-vdW-DF2": -1.0, "RPBE": -0.18, "ωB97M-V": -1.29}, {"member": "(111)A-2×2", "r²SCAN+rVV10": -1.11, "HSE06-D3(BJ)": -1.32, "rev-vdW-DF2": -0.92, "RPBE": -0.17, "ωB97M-V": -1.13}], "agreement": {"margin": 0.03, "all methods but RPBE": {"on_each_member's_sign": {"agree": 3, "disagree": 0}, "on_each_pair's_order": {"agree": 2, "disagree": 0, "too_close_to_tell": 1}}, "all methods": {"on_each_member's_sign": {"agree": 3, "disagree": 0}, "on_each_pair's_order": {"agree": 1, "disagree": 0, "too_close_to_tell": 2}}, "HSE06-D3(BJ) against r²SCAN+rVV10": {"on_each_member's_sign": {"agree": 3, "disagree": 0}, "on_each_pair's_order": {"agree": 2, "disagree": 0, "too_close_to_tell": 1}, "mean_difference": -0.23, "mean_absolute_difference_as_percent_of_the_mean_size": 19.9, "mean_absolute_difference_in_changes_between_members_as_percent_of_their_mean_size": 46.2}, "rev-vdW-DF2 against r²SCAN+rVV10": {"on_each_member's_sign": {"agree": 3, "disagree": 0}, "on_each_pair's_order": {"agree": 2, "disagree": 0, "too_close_to_tell": 1}, "mean_difference": 0.21, "mean_absolute_difference_as_percent_of_the_mean_size": 18.2, "mean_absolute_difference_in_changes_between_members_as_percent_of_their_mean_size": 38.5}, "ωB97M-V against r²SCAN+rVV10": {"on_each_member's_sign": {"agree": 2, "disagree": 0}, "on_each_pair's_order": {"agree": 1, "disagree": 0}, "mean_difference": -0.035, "mean_absolute_difference_as_percent_of_the_mean_size": 3.0, "mean_absolute_difference_in_changes_between_members_as_percent_of_their_mean_size": 23.1}, "RPBE against r²SCAN+rVV10": {"on_each_member's_sign": {"agree": 3, "disagree": 0}, "on_each_pair's_order": {"agree": 1, "disagree": 0, "too_close_to_tell": 2}, "mean_difference": 1.0, "mean_absolute_difference_as_percent_of_the_mean_size": 86.7, "mean_absolute_difference_in_changes_between_members_as_percent_of_their_mean_size": 92.3}}}, {"quantity": "the reaction energy, in eV", "methods_and_checks": ["Plane-wave PAW DFT on slabs in the DFT code, with no zero-point terms. A learned potential proposed the structures, r²SCAN+rVV10 converged them, and any other method is a single point on those. This sort of step hasn't been checked against measurements. Where 17 of our saddles' energies from the gas were set against experiments, mostly for small molecules on silicon and metals, r²SCAN+rVV10 was off by 0.38 eV on average (70% of their mean size), and too low in 16. On the same structures the error was 0.30 eV (55%) in rev-vdW-DF2, 0.28 eV (51%) in RPBE. RPBE has no dispersion term, so can put a state that dispersion binds, as it does a large adsorbed molecule, far too high. The methods' agreement is therefore also counted without it."], "members": [{"member": "(001)-c(4×4)α", "note": "Its own record lists a doubt. In RPBE another of its products lies lower.", "r²SCAN+rVV10": 0.23, "HSE06-D3(BJ)": 0.04, "rev-vdW-DF2": 0.2, "RPBE": 0.71}, {"member": "(110)", "note": "Its own record lists a doubt.", "r²SCAN+rVV10": 0.48, "HSE06-D3(BJ)": 0.27, "rev-vdW-DF2": 0.42, "RPBE": 0.79, "ωB97M-V": 0.45}, {"member": "(111)A-2×2", "r²SCAN+rVV10": 0.52, "HSE06-D3(BJ)": 0.35, "rev-vdW-DF2": 0.47, "RPBE": 0.85, "ωB97M-V": 0.5}], "agreement": {"margin": 0.03, "all methods but RPBE": {"on_each_member's_sign": {"agree": 3, "disagree": 0}, "on_each_pair's_order": {"agree": 3, "disagree": 0}}, "all methods": {"on_each_member's_sign": {"agree": 3, "disagree": 0}, "on_each_pair's_order": {"agree": 3, "disagree": 0}}, "HSE06-D3(BJ) against r²SCAN+rVV10": {"on_each_member's_sign": {"agree": 3, "disagree": 0}, "on_each_pair's_order": {"agree": 3, "disagree": 0}, "mean_difference": -0.19, "mean_absolute_difference_as_percent_of_the_mean_size": 46.3, "mean_absolute_difference_in_changes_between_members_as_percent_of_their_mean_size": 13.8}, "rev-vdW-DF2 against r²SCAN+rVV10": {"on_each_member's_sign": {"agree": 3, "disagree": 0}, "on_each_pair's_order": {"agree": 3, "disagree": 0}, "mean_difference": -0.0467, "mean_absolute_difference_as_percent_of_the_mean_size": 11.4, "mean_absolute_difference_in_changes_between_members_as_percent_of_their_mean_size": 10.3}, "ωB97M-V against r²SCAN+rVV10": {"on_each_member's_sign": {"agree": 2, "disagree": 0}, "on_each_pair's_order": {"agree": 1, "disagree": 0}, "mean_difference": -0.025, "mean_absolute_difference_as_percent_of_the_mean_size": 5.0, "mean_absolute_difference_in_changes_between_members_as_percent_of_their_mean_size": 25.0}, "RPBE against r²SCAN+rVV10": {"on_each_member's_sign": {"agree": 3, "disagree": 0}, "on_each_pair's_order": {"agree": 3, "disagree": 0}, "mean_difference": 0.373, "mean_absolute_difference_as_percent_of_the_mean_size": 91.1, "mean_absolute_difference_in_changes_between_members_as_percent_of_their_mean_size": 58.6}}}]}